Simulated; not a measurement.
{"formula": "ThRh2B2C", "space_group": "I4/mmm", "property": "electric field gradients and quadrupole couplings", "method": {"name": "r²SCAN", "program": "dft", "known_error": "In our tests on 74 crystals, 83 quadrupole couplings of various elements lay typically 10% from the measured ones, and within 25% four times in five, though small ones can be far off."}, "notes": ["The gradients are for atoms at rest. Vzz is the tensor's principal value of largest size. A coupling is the size of eQVzz/h, for the isotope's tabulated quadrupole moment Q (Stone, IAEA, INDC(NDS)-0833, 2021).", "Spin–orbit coupling is left out, which can move the gradients at and beside Th. In our tests it moved some heavy elements' by next to nothing, and Bi's in Bi₂Se₃ by over half.", "We haven't compared a gradient at Th with measurement, so the known error doesn't cover it."], "caution": "Some of these results are doubtful; see the notes after them.", "values": {"sites": {"Th": {"Vzz_1e21_V_per_m2": 3.17, "asymmetry": 0.0, "isotope": "229Th", "quadrupole_coupling_size_MHz": 239, "highest_NQR_line_MHz": 71.6}, "Rh": {"Vzz_1e21_V_per_m2": 18.0, "asymmetry": 0.0}, "B": {"Vzz_1e21_V_per_m2": -1.3, "asymmetry": 0.0, "Vzz_axis": "along c (towards a neighbouring C)", "isotope": "11B", "quadrupole_coupling_size_MHz": 1.27, "highest_NQR_line_MHz": 0.636}, "C": {"Vzz_1e21_V_per_m2": -1.79, "asymmetry": 0.0}}}, "structure": {"cell": {"a": 3.867, "c": 10.208}, "sites": [["Th", "2a", 0, 0, 0], ["Rh", "4d", 0, 0.5, 0.25], ["B", "4e", 0, 0, 0.3515], ["C", "2b", 0, 0, 0.5]], "relaxed_in": "r²SCAN", "starting_structure": "a calculated one from the Open Quantum Materials Database"}, "ground_state": {"method": "r²SCAN", "program": "dft", "energy_above_hull_meV_per_atom": 0, "magnetic_order": "none"}, "notes_on_the_results": {"notes": ["By Löwdin's projections, B's p orbital along the axis of Vzz holds 0.91 electrons, and the two across it 0.81 each on average. These counts move charge from anions to cations, so they compare only between sites with like neighbours, and to about 0.03 electron. In our tests an imbalance of under 0.2 electron followed the gradient poorly.", "At Th, Rh and C, a coarser mesh of k-points may change the gradient by up to a quarter, or by 0.04 × 10²¹ V/m² where it is small."]}, "run_times": {"this_property": ["r²SCAN single point with electric field gradients (6 atoms, 5,400 k-points): 7 s on 16 vCPUs (AMD EPYC).", "r²SCAN single point with electric field gradients (6 atoms, 3,087 k-points): 15 s on 4 vCPUs (AMD EPYC).", "r²SCAN single point (6 atoms, 1,125 k-points): 8 s on 4 vCPUs (AMD EPYC).", "Together these used 3.4 vCPU-minutes."]}}